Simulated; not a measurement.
{"formula": "Y6MnSi2S14", "space_group": "P3", "property": "band gap", "method": {"name": "HSE06, without phonons or spin–orbit coupling", "program": "dft", "known_error": "In our tests on eight chalcogenides of divalent manganese, HSE06 missed the measured gap by 0.3 eV on average, and was about 1 eV too narrow in the one oxide."}, "notes": ["Whether the gap is direct is judged in the zone of the magnetic cell, which is twice as large as the crystal's primitive cell and folds its bands.", "Excitations within a partly filled d shell can absorb light far below this gap.", "The remaining notes are on the crystal's structure and ground state.", "r²SCAN can choose the wrong magnetic order, or give one to a crystal that really has none."], "structure": {"cell": {"a": 9.864, "c": 5.675}, "sites": [["Y", "3d", 0.1296, 0.3573, 0], ["Y", "3d", 0.3586, 0.229, 0.5053], ["Mn", "1a", 0, 0, 0.2815], ["Si", "1b", "1/3", "2/3", 0.4115], ["Si", "1c", "2/3", "1/3", 0.9192], ["S", "1b", "1/3", "2/3", 0.7812], ["S", "1c", "2/3", "1/3", 0.2883], ["S", "3d", 0.0909, 0.2503, 0.527], ["S", "3d", 0.1066, 0.5841, 0.2637], ["S", "3d", 0.2498, 0.1569, 0.0433], ["S", "3d", 0.5222, 0.1069, 0.77]], "relaxed_in": "r²SCAN", "starting_structure": "a calculated one from the Materials Project"}, "values": {"band_gap_eV": 2.54, "gap_type": "indirect", "least_direct_gap_eV": 2.61}, "ground_state": {"method": "r²SCAN", "program": "dft", "energy_above_hull_meV_per_atom": 0, "band_gap_eV": 1.71, "magnetic_order": "antiferromagnetic"}, "run_times": {"this_property": ["HSE06 single point with band energies (46 atoms, 8 k-points, bands at 7 k-points, spin-polarised): 4.0 min on 32 vCPUs (AMD EPYC)."]}}